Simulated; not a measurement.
{"formula": "SrAu3Sn2", "space_group": "C2/m", "property": "relaxed structure and formation energy", "method": {"name": "r²SCAN", "program": "dft", "known_error": "On alloys and other crystals with few anions or none in our tests, it missed measured formation enthalpies by 0.05 eV per atom and volumes by 1.5% on average. Its competing phases and elements may have used any of our builds. Put on one zero, their energies agreed within 0.13 meV per atom in nine of ten, but about one magnetic run in fifty ended in another state."}, "notes": ["A learned potential took the relaxation's first steps, and DFT finished it. No distortion of lower symmetry was looked for, except any that an order of spins or orbitals brings, so the crystal may be unstable against one.", "The values with spin–orbit coupling rest on a further run, with no atom moved. All the others leave it out.", "The hull is built from a list of measured and predicted phases of these elements, in the same method. Most of those were relaxed by a learned potential and then loosely by DFT, which in a few left the potential's cell as it was.", "In our tests the cohesive energies of 22 transition metals missed by 0.4 eV per atom on average, and a compound carries its elements' errors in proportion.", "The states at the Fermi level are averaged over about 0.1 eV.", "A label such as Au1 counts that element's sites, in the structure's order.", "The formation energy is relative to fcc Sr (ferromagnetic in r²SCAN, unlike the real metal; the moments lower that metal by about 8 meV per Sr atom), fcc Au and grey Sn.", "r²SCAN puts grey tin, the reference for Sn, about 0.1 eV per atom too far below white tin, the metal (against the real difference in Mehl et al., arXiv:2010.07168). So a metal's formation energy can be about 0.1 eV too high for each Sn atom, as our fit to measured intermetallics also finds, with a wide scatter. That changes its energy above the hull only where elemental Sn is a competing phase."], "values": {"formation_energy_eV_per_atom": -0.475, "energy_above_hull_meV_per_atom": 36, "cohesive_energy_eV_per_atom": 3.57, "band_gap_eV": 0.0, "states_at_fermi_level_per_eV_per_atom": 0.3, "unenhanced_sommerfeld_coefficient_mJ_per_K2_per_mol_of_atoms": 0.7, "density_g_per_cm3": 10.95, "volume_Å3_per_atom": 23.15, "magnetic_order": "none", "formation_energy_with_spin_orbit_eV_per_atom": -0.474, "band_gap_with_spin_orbit_eV": 0.0, "states_at_fermi_level_with_spin_orbit_per_eV_per_atom": 0.3, "dimensions_of_bonding": 3, "is_polar": false, "nearest_neighbours_Å": {"Au–Sn": 2.71, "Sr–Au": 3.28}, "neighbours": {"Sr": "8 Au at 3.28 to 3.82 Å and 7 Sn at 3.42 to 3.75 Å [1 more Sn at 4.20 Å]", "Au1": "3 Sn (2 at 2.72 and 1 at 2.81 Å), 3 Au (1 at 2.90 and 2 at 3.06 Å) and 3 Sr (1 at 3.28, 1 at 3.59 and 1 at 3.82 Å) [2 more Au at 3.50 Å]", "Au2": "4 Sn (1 at 2.71, 1 at 3.08 and 2 at 3.09 Å), 3 Au (1 at 2.85 and 2 at 3.05 Å) and 3 Sr (1 at 3.34 and 2 at 3.36 Å)", "Au3": "5 Sn at 2.84 to 3.10 Å, 3 Au (1 at 2.85 and 2 at 3.06 Å) and 2 Sr at 3.34 Å", "Sn1": "7 Au at 2.71 to 3.09 Å, 3 Sr (2 at 3.53 and 1 at 3.60 Å) and 2 Sn at 3.61 Å [distorted cuboctahedron; 1 more Sr at 4.20 Å]", "Sn2": "5 Au at 2.72 to 3.10 Å, 1 Sn at 3.22 Å and 4 Sr (2 at 3.42 and 2 at 3.75 Å) [1 more Sn at 3.71 Å]"}, "lowest_mixture_of_other_formulas": [{"formula": "SrAu2Sn2", "space_group": "P4/nmm", "share_of_atoms": 0.667, "formation_energy_eV_per_atom": -0.585, "structure_is_from": "the Materials Project"}, {"formula": "SrAu5", "space_group": "P6/mmm", "share_of_atoms": 0.2, "formation_energy_eV_per_atom": -0.482, "structure_is_from": "the Materials Project"}, {"formula": "AuSn", "space_group": "P6_3/mmc", "share_of_atoms": 0.133, "formation_energy_eV_per_atom": -0.13, "structure_is_from": "the Materials Project"}], "energy_above_that_mixture_meV_per_atom": 29}, "structure": {"cell": {"a": 17.139, "b": 4.844, "c": 6.869, "beta": 103}, "sites": [["Sr", "4i", 0.1195, 0, 0.1648], ["Au", "4i", 0.0658, 0, 0.6747], ["Au", "4i", 0.3025, 0, 0.0715], ["Au", "4i", 0.3627, 0, 0.4932], ["Sn", "4i", 0.2297, 0, 0.6774], ["Sn", "4i", 0.4856, 0, 0.2239]], "relaxed_in": "r²SCAN", "before_relaxation": {"source": "a calculated one from the Alexandria database", "space_group": "C2/m", "cell": {"a": 17.368, "b": 4.926, "c": 6.831, "beta": 101.71}, "sites": [["Sr", "4i", 0.1196, 0, 0.1633], ["Au", "4i", 0.0648, 0, 0.6717], ["Au", "4i", 0.3016, 0, 0.0766], ["Au", "4i", 0.3639, 0, 0.5006], ["Sn", "4i", 0.2289, 0, 0.679], ["Sn", "4i", 0.4856, 0, 0.2248]]}}, "notes_on_the_results": {"notes": ["The crystal lies 36 meV per atom above another structure of this formula, one built by analogy with a form of BaAu₃Sn₂, in space group C2/m too but with its atoms arranged differently. That structure has a formation energy of −0.511 eV per atom and 23.7 Å³ per atom, and is listed with 18 atoms in its primitive cell. On its own mesh of k-points, that structure's gap is zero in r²SCAN.", "No lower state came from starting with parallel spins.", "Its electrons could fill whole bands, but these overlap the next by at least 1.59 eV."]}, "run_times": {"relaxation_and_ground_state": ["The learned potential PET-MAD, first guess at the structure, which DFT may not use (12 atoms): 15 s on 4 vCPUs (AMD EPYC).", "r²SCAN single point, 2 runs (12 atoms): 17 s (36 k-points, spin-polarised) and 19 s (135 k-points, light settings) on 4 vCPUs (AMD EPYC).", "r²SCAN single point, 3 runs (12 atoms): from 10 s (135 k-points, spin-polarised, light settings) to 12 s (336 k-points) on 16 vCPUs (AMD EPYC), summing to 32 s.", "r²SCAN relaxation (12 atoms, 162 k-points, 8 steps): 27 s on 16 vCPUs (AMD EPYC).", "r²SCAN single point with band energies (12 atoms, 196 k-points, bands at 241 k-points): 22 s on 16 vCPUs (AMD EPYC).", "r²SCAN single point with density of states (12 atoms, 72 k-points, 576-point k-mesh for the density of states): 12 s on 16 vCPUs (AMD EPYC).", "r²SCAN+SOC single point with density of states (12 atoms, 72 k-points, 576-point k-mesh for the density of states): 60 s on 16 vCPUs (AMD EPYC).", "Together these used 44 vCPU-minutes."]}}